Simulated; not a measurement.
{"formula": "Ni3IrCu2", "space_group": "Fddd", "property": "magnetocrystalline anisotropy and orbital moments", "method": {"name": "r²SCAN with spin–orbit coupling, in the projected form, by second variation, summed by tetrahedra, without the spins' canting", "program": "dft", "known_error": "On 20 ferromagnetic metals in our tests, given their measured structures and orders, it had the measured easy direction for 16 and the anisotropy constant within a factor of two for 10, but another order can reverse its sign. r²SCAN has no unique form for spins that can tilt. On 60 random magnets with small cells, in the DFT code but with smearing, older PAW data and coarser k-meshes, the spin–orbit part in its multicollinear form, which we trust less, differed from the projected form's by a median of 21%, and had the other sign for 6."}, "notes": ["The anisotropy field is 2K/M, the magnetic hardness is √(K/μ₀M²), and the bound on the energy product is for a coercivity as large as that field.", "With so heavy an element, second variation can be a third off a self-consistent result.", "The anisotropy is for 0 K, and includes the dipolar energy. We haven't tested the orbital moments against measurements.", "An element's sites are numbered as they come in the structure.", "The remaining notes are on the crystal's structure and ground state.", "The magnetic orders were compared without spin–orbit coupling, which is strong on Ir, and can change which is lowest.", "r²SCAN can give a metal moments that are too large, or that the real one lacks, and can choose the wrong order."], "values": {"anisotropy_constant_MJ_per_m3": 8.69, "anisotropy_energy_meV_per_magnetic_atom": 0.94, "easy_axis": "c", "hard_axis": "a", "direction_is_clear_of_the_k_point_error": true, "anisotropy_field_T": 48, "magnetic_hardness_parameter": 7.23, "bound_on_the_energy_product_kJ_per_m3": 42, "spin_magnetisation_T": 0.46, "orbital_moments_μB": {"spins along c": {"Ni1": 0.054, "Ni2": 0.044, "Ir": 0.126}, "spins along b": {"Ni1": 0.045, "Ni2": 0.05, "Ir": 0.124}}}, "structure": {"origin_choice": 2, "cell": {"a": 5.07, "b": 7.215, "c": 15.138}, "sites": [["Ni", "8a", 0.125, 0.125, 0.125], ["Ni", "16g", 0.125, 0.125, 0.4574], ["Ir", "8b", 0.125, 0.125, 0.625], ["Cu", "16g", 0.125, 0.125, 0.2897]], "relaxed_in": "r²SCAN", "starting_structure": "a calculated one from the Alexandria database"}, "ground_state": {"method": "r²SCAN", "program": "dft", "energy_above_hull_meV_per_atom": 58, "magnetic_order": "ferromagnetic"}, "notes_on_the_results": {"notes": ["Spin–orbit coupling is added to the collinear state by second variation. In r²SCAN the spin moments within atomic spheres are Ni1 0.69, Ni2 0.71, Ir 0.69, Cu 0.05 μB. The magnetic atoms are taken to be those of Ni1, Ni2 and Ir.", "The easiest direction is c. Spins along b cost 0.94 meV per magnetic atom more, and along a, the hardest, 2.15. The barrier between the first two is K = 8.69 MJ/m³, to within about 0.12 from the k-points and how they are summed.", "In meV per magnetic atom, the energy along b less that along c is made of +0.91 from spin–orbit coupling in second variation with smearing, +0.03 from removing the smearing and +0.00 from the dipolar fields between the atoms (without a sample's shape). Half the change in each element's spin–orbit energy is Ni −0.29, Ir +1.02, Cu −0.01. That splits what two elements cause together equally between them, and would add up to the first part if second order were exact.", "Orbital moments are means over a site's atoms, projected on orthogonalised (Löwdin) atomic orbitals, in second variation, and positive where parallel to the atom's spin.", "The dipolar part is summed over the spin density of the run without spin–orbit coupling. It leaves out each atom's field on itself, taking an atom to be all the points that lie nearest to it.", "In its projected form, r²SCAN sees the spin density only along the direction that is being tested, so a tilt of the spins away from that direction has no exchange field. Symmetry lets the spins cant when they lie along some of these directions. The projected form leaves out the energy of that canting, which can exceed the whole anisotropy, and reverse its sign.", "The finest k-mesh has 8,748 points. The directions' energies are summed on it by tetrahedra, which have no smearing but converge more slowly with the k-mesh. The density, the spin and orbital moments and the elements' shares have a Gaussian smearing of 0.1 eV. The PAW data and the cutoff, of 627 eV, are the defaults of the DFT code."]}, "run_times": {"this_property": ["r²SCAN single point (12 atoms, 324 k-points, spin-polarised): 36 s on 8 vCPUs (Intel Xeon).", "NumPy and SciPy, dipolar sum over the spin density: 5 s on 8 vCPUs (Intel Xeon).", "r²SCAN single point with force-theorem magnetic anisotropy, continued from the converged state, 2 runs (12 atoms, 324 k-points, spin-polarised): 5.0 min (2,592-point k-mesh for the non-self-consistent bands) and 12 min (8,748-point k-mesh for the non-self-consistent bands) on 8 vCPUs (Intel Xeon).", "Together these used 2.3 vCPU-hours."]}}